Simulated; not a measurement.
{"formula": "Sr2CaO3", "space_group": "Fddd", "property": "band gap under pressure", "method": {"name": "r²SCAN, from cells of slightly less and more volume with the shape and atoms relaxed, at 0 K", "program": "dft", "known_error": "In our tests of r²SCAN on nine mostly stiff crystals without moments, the gap's dE/d ln V was on average 1.0 eV from the measured one and its dE/dP 7 meV per GPa, though a soft crystal's error per GPa can be many times that."}, "notes": ["The remaining notes are on the crystal's structure and ground state.", "The gap in r²SCAN is typically 20 to 30% too narrow, by our tests."], "caution": "Some of these results are doubtful; see the notes after them.", "values": {"gap_slope_with_pressure_meV_per_GPa": -5.5, "gap_slope_with_log_volume_eV": 0.55, "least_direct_gap_slope_with_log_volume_eV": 0.52, "hydrostatic_bulk_modulus_GPa": 99.4}, "structure": {"origin_choice": 2, "cell": {"a": 7.134, "b": 10.085, "c": 21.387}, "sites": [["Sr", "16g", 0.125, 0.125, 0.041], ["Sr", "16g", 0.125, 0.125, 0.3761], ["Ca", "16g", 0.125, 0.125, 0.5419], ["O", "16e", 0.386, 0.125, 0.125], ["O", "32h", 0.1197, 0.3693, 0.7109]], "relaxed_in": "r²SCAN", "starting_structure": "a calculated one from the Alexandria database"}, "ground_state": {"method": "r²SCAN", "program": "dft", "energy_above_hull_meV_per_atom": 26, "band_gap_eV": 3.87, "magnetic_order": "none"}, "notes_on_the_results": {"notes": ["With 2% less and more volume (steps of 0.02 in ln V), and the shape and atoms relaxed, the pressure changes by +2.08 and −1.90 GPa, which is a bulk modulus of 99.4 GPa. Each 1% of volume changes a by 0.33%, b by 0.33% and c by 0.33%.", "The r²SCAN gap changes by −12 meV when squeezed and by +10 meV when stretched, so dE/d ln V is 0.55 eV and dE/dP is −5.5 meV per GPa.", "The least direct gap changes by −12 meV when squeezed and by +9 meV when stretched, so its dE/d ln V is 0.52 eV and its dE/dP is −5.3 meV per GPa.", "A slope of under 1 eV in the volume is within the method's error, so even its sign is unsure."]}, "run_times": {"this_property": ["r²SCAN relaxation in a fixed cell, 6 runs (24 atoms, 96 k-points): from 12 s (1 step) to 23 s (3 steps) on 16 vCPUs (AMD EPYC), summing to 1.8 min.", "r²SCAN single point with band energies, 3 runs (24 atoms, 32 k-points, bands at 22 k-points): 8 to 9 s each on 16 vCPUs (AMD EPYC), summing to 25 s.", "Together these used 36 vCPU-minutes."]}}